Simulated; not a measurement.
{"formula": "Mg5In5Ga2", "space_group": "C2/m", "property": "electric field gradients and quadrupole couplings", "method": {"name": "r²SCAN", "program": "dft", "known_error": "In our tests on 74 crystals, 83 quadrupole couplings of various elements lay typically 10% from the measured ones, and within 25% four times in five, though small ones can be far off."}, "notes": ["The gradients are for atoms at rest. Vzz is the tensor's principal value of largest size. A coupling is the size of eQVzz/h, for the isotope's tabulated quadrupole moment Q (Stone, IAEA, INDC(NDS)-0833, 2021). A site's number counts its element's sites in the structure's order.", "Spin–orbit coupling is left out, which can move the gradients at and beside In. In our tests it moved some heavy elements' by next to nothing, and Bi's in Bi₂Se₃ by over half."], "caution": "Some of these results are doubtful; see the notes after them.", "structure": {"cell": {"a": 13.802, "b": 4.414, "c": 9.805, "beta": 117.71}, "sites": [["Mg", "2a", 0, 0, 0], ["Mg", "4i", 0.0813, 0, 0.7425], ["Mg", "4i", 0.2522, 0, 0.2667], ["In", "2d", 0, 0.5, 0.5], ["In", "4i", 0.331, 0, 0.9986], ["In", "4i", 0.4111, 0, 0.7411], ["Ga", "4i", 0.1647, 0, 0.5005]], "relaxed_in": "r²SCAN", "starting_structure": "a calculated one from the Alexandria database"}, "values": {"sites": {"Mg1": {"Vzz_1e21_V_per_m2": 0.3, "asymmetry": 0.62, "isotope": "25Mg", "quadrupole_coupling_size_MHz": 1.46, "highest_NQR_line_MHz": 0.41}, "Mg2": {"Vzz_1e21_V_per_m2": 0.08, "asymmetry": 0.18, "isotope": "25Mg", "quadrupole_coupling_size_MHz": 0.371, "highest_NQR_line_MHz": 0.111}, "Mg3": {"Vzz_1e21_V_per_m2": 0.18, "asymmetry": 0.87, "isotope": "25Mg", "quadrupole_coupling_size_MHz": 0.872, "highest_NQR_line_MHz": 0.236}, "In1": {"Vzz_1e21_V_per_m2": -6.86, "asymmetry": 0.78, "isotope": "115In", "quadrupole_coupling_size_MHz": 128, "highest_NQR_line_MHz": 20.2}, "In2": {"Vzz_1e21_V_per_m2": 4.35, "asymmetry": 0.59, "isotope": "115In", "quadrupole_coupling_size_MHz": 81.2, "highest_NQR_line_MHz": 13.1}, "In3": {"Vzz_1e21_V_per_m2": -4.81, "asymmetry": 0.37, "isotope": "115In", "quadrupole_coupling_size_MHz": 89.7, "highest_NQR_line_MHz": 14.8}, "Ga": {"Vzz_1e21_V_per_m2": -1.79, "asymmetry": 0.29, "Vzz_axis": "at 50° to its shortest bond (to Mg)", "isotope": "69Ga", "quadrupole_coupling_size_MHz": 7.42, "highest_NQR_line_MHz": 3.76}}}, "ground_state": {"method": "r²SCAN", "program": "dft", "energy_above_hull_meV_per_atom": 62, "magnetic_order": "none"}, "notes_on_the_results": {"notes": ["At Ga, a coarser mesh of k-points changes the gradient by 16%.", "By Löwdin's projections, Ga's p orbital along the axis of Vzz holds 0.89 electrons, and the two across it 0.72 each on average. These counts move charge from anions to cations, so they compare only between sites with like neighbours, and to about 0.03 electron. In our tests an imbalance of under 0.2 electron followed the gradient poorly.", "At Mg1, Mg2, Mg3, In1, In2 and In3, a coarser mesh of k-points may change the gradient by up to a quarter, or by 0.04 × 10²¹ V/m² where it is small.", "Where the asymmetry is near 1, Vzz's sign and axis say little."]}, "run_times": {"this_property": ["r²SCAN single point with electric field gradients, 2 runs (12 atoms): 8 s (400 k-points) and 23 s (735 k-points) on 16 vCPUs (AMD EPYC).", "r²SCAN single point (12 atoms, 375 k-points): 21 s on 16 vCPUs (AMD EPYC).", "Together these used 14 vCPU-minutes."]}}